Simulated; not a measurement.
{"material": "ScNi₂Ga on GaN(000-1)", "family": "contacts to nitride semiconductors", "design": {"semiconductor": "GaN", "face": "(000-1)", "contact": "ScNi2Ga"}, "name": "ScNi₂Ga on GaN(000-1)", "semiconductor": "GaN", "semiconductor_face": "(000-1)", "contact": "ScNi2Ga", "contact_structure": "relaxed from COD 1523490", "contact_space_group": "Fm-3m", "spin": "none, so any magnetic order is left out", "terminating_element": null, "segregated_element": null, "method": "Periodic cells of alternating semiconductor and contact, each with two interfaces and its own orientation of the contact, which takes the strain. The learned potential PET-MAD chose each cell's endings and arrangement. Our DFT code then relaxed all but the semiconductor's middle in r²SCAN (PAW, 480 eV). A barrier joins r²SCAN's Fermi level to the bulk's HSE06 band edges through the electrostatic potential in that middle, with spin–orbit coupling in the valence edge. It is the named face's, and the interface energy is the mean of that face's and the opposite one's. The interface energy is against the bulk semiconductor and the strained contact, whose strain energy is the learned potential's, at the chemical potentials given, which are in the middle of any range that is left free, and against the pure element for any added atoms. That with no reservoir has each cell at the potentials that favour it least, of those that the two crystals allow. A relaxation has settled once its forces are under 0.12 eV/Å and the next step promises under 0.03 eV, or once they are under 0.35 eV/Å and two steps have gained under 0.03 eV.", "check_against_measurements": {"summary": "This method failed its comparison with measurements on such contacts. Against published electron barriers of 13 contacts on GaN and AlN, it was 1.16 eV off (root mean square), though studies of n-type and p-type layers differ by more than that among themselves. Within one study, the difference between two contacts was 1.00 eV off, which is worse than the 0.42 eV of predicting none. AlGaN₂, BN, most compounds and interface energies are unchecked. That comparison came before the search was made to favour stoichiometric faces, and a rerun of most of its cases was still worse than predicting none. The calculated gaps of GaN and AlN are 3.15 and 5.61 eV, against a measured 3.43 (Liu et al., MRS Proceedings) and 6.02 (Physical Review B 82, 075208, 2010). So these values are this method's, and aren't known to be a real contact's.", "properties": {}}, "notes": ["on this polar face the barrier is rough, as the potential's slope in the semiconductor's middle is followed in a straight line to the face", "every interface is clean and at 0 K; the search lets the outer 3 to 4 Å of each crystal mix, which for a reactive metal can take up most or all of the contact, as that may be only 11 Å thick", "the search is short and can miss the lowest arrangement, and the barriers have no image lowering or band bending", "the k-mesh is shifted to leave out the zone's centre, so states at a band's very edge aren't sampled; a negative barrier means that the Fermi level lies in the band, and its size is rough", "VASP supplied the band edges' small steps from the k-mesh to the true extrema, and the spin–orbit shift", "in choosing the cells, any more or less N than a stoichiometric face has was priced at whichever end of the semiconductor's range of chemical potentials favours it least", "the search could add or remove outer atoms, so the element that meets the contact needn't be the one that usually ends this face"], "caution": "Some of these results are doubtful; see the notes after them.", "electron_barrier_eV": 0.77, "hole_barrier_eV": 2.38, "hse06_band_gap_eV": 3.15, "interface_energy_J_per_m2": 0.32, "interface_energy_with_no_reservoir_J_per_m2": 1.81, "values_are": "means over the cells", "cells_without_a_result": 0, "barrier_standard_error_eV": 0.27, "barrier_standard_error_is": "from the 0.27 eV by which such a contact's cells usually scatter", "chemical_potentials_against_the_elements_eV": {"Ga": -0.65, "N": -0.65, "Sc": -0.82, "Ni": -0.41}, "cells": [{"contact_face": "(111)", "contact_strains_percent": [-0.4, -0.4], "area_angstrom2": 61.6, "formula": "Ga75N63Ni32Sc22", "electron_barrier_eV": 0.77, "hole_barrier_eV": 2.38, "interface_energy_J_per_m2": 0.32, "rough_electron_barrier_at_the_opposite_face_eV": 0.41, "k_mesh": [4, 4, 1], "largest_force_eV_per_angstrom": 0.197, "relaxation_settled": true, "thickest_mixed_layer_angstrom": 1.6, "contact_atoms": 70, "contact_atoms_over_3.6_angstrom_from_the_semiconductors": 48, "structure_from_the_learned_potential": {"lattice_angstrom": [[6.377, 5.523, 0.0], [-7.971, 2.761, 0.0], [0.698, 2.392, 39.402]], "species": ["Ni", "Ni", "Ni", "Ga", "Ga", "Ga", "Ga", "Ni", "Ni", "Ni", "Ni", "Ni", "Sc", "Sc", "Ga", "Sc", "Sc", "N", "Ga", "N", "N", "N", "N", "Ga", "N", "Ga", "N", "Sc", "Ga", "Ga", "Ga", "N", "N", "N", "N", "Ga", "N", "N", "Ga", "N", "Ga", "Ga", "Ga", "Ga", "Ga", "Ga", "Ga", "Ga", "Ga", "N", "N", "N", "N", "N", "N", "N", "Ga", "Ga", "Ga", "Ga", "Ga", "Ga", "Ga", "N", "N", "N", "N", "N", "N", "N", "Ga", "Ga", "Ga", "Ga", "Ga", "Ga", "Ga", "N", "N", "N", "N", "N", "N", "N", "Ga", "Ga", "Ga", "Ga", "Ga", "Ga", "Ga", "N", "N", "N", "N", "N", "N", "N", "Ga", "Ga", "Ga", "Ga", "Ga", "Ga", "Ga", "N", "N", "N", "N", "N", "N", "N", "Ga", "Ga", "Ga", "Ga", "Ga", "Ga", "Ga", "N", "N", "N", "N", "N", "N", "N", "Ga", "Ga", "Ga", "Ga", "Ga", "Ga", "N", "N", "N", "N", "N", "N", "N", "Sc", "Sc", "Sc", "Sc", "Sc", "Ni", "Ni", "Ni", "Ni", "Ni", "Ni", "Ni", "Ga", "Ga", "Ga", "Ga", "Ni", "Sc", "Sc", "Sc", "Sc", "Ni", "Ni", "Ni", "Ni", "Ga", "Ga", "Ga", "Ga", "Ni", "Ni", "Ni", "Ni", "Sc", "Sc", "Sc", "Sc", "Ni", "Ni", "Ni", "Ni", "Ga", "Ga", "Ga", "Ga", "Ni", "Ni", "Ni", "Ni", "Sc", "Sc", "Sc", "Sc"], "cartesian_positions_angstrom": [[-2.793, 1.505, -15.348], [-7.045, 2.897, -15.245], [-3.645, 5.745, -15.153], [0.951, 6.566, -14.38], [-1.889, 3.883, -14.45], [1.856, 2.473, -14.318], [5.054, 5.228, -14.309], [0.387, 4.294, -13.665], [2.856, 4.603, -13.343], [-0.573, 1.931, -13.411], [-1.296, 6.188, -13.414], [-6.151, 3.122, -13.114], [-3.238, 1.808, -12.91], [-3.634, 5.316, -12.609], [-0.071, 5.269, -11.421], [-0.365, -0.15, -11.483], [1.393, 2.75, -11.285], [-1.928, 6.023, -11.373], [-1.459, 2.465, -11.094], [-6.488, 3.47, -11.245], [1.454, 6.097, -10.477], [-3.266, 3.357, -11.364], [3.221, 3.288, -10.182], [3.139, 5.134, -10.991], [-0.282, 3.664, -10.159], [-4.938, 2.553, -10.7], [-1.772, 0.73, -10.157], [-2.93, 4.927, -9.968], [3.088, 3.591, -8.244], [-1.696, 0.851, -8.258], [-0.142, 3.596, -8.235], [3.08, 5.449, -7.602], [-4.874, 2.735, -8.796], [-3.234, 5.4, -7.613], [-0.001, 5.455, -7.545], [1.508, 6.266, -8.504], [1.504, 2.689, -7.547], [-1.705, 2.668, -7.498], [-6.351, 3.593, -7.975], [-0.03, -0.016, -7.515], [-3.561, 3.336, -7.504], [-1.612, 6.401, -7.661], [-4.765, 2.788, -5.518], [-3.223, 5.502, -5.456], [-1.579, 2.738, -5.5], [0.058, 5.497, -5.512], [-0.018, 0.041, -5.466], [1.58, 2.747, -5.538], [3.148, 5.524, -5.6], [-6.393, 3.687, -4.872], [3.168, 3.682, -4.93], [-3.126, 3.704, -4.814], [-1.587, 6.439, -4.985], [-1.633, 0.896, -4.904], [0.009, 3.671, -4.902], [1.596, 6.449, -4.887], [-6.377, 3.682, -2.917], [3.188, 3.682, -2.917], [-3.188, 3.682, -2.917], [-1.594, 6.443, -2.917], [-1.594, 0.92, -2.917], [0.0, 3.682, -2.917], [1.594, 6.443, -2.917], [-4.783, 2.761, -2.277], [-3.188, 5.522, -2.277], [-1.594, 2.761, -2.277], [0.0, 5.522, -2.277], [0.0, 0.0, -2.277], [1.594, 2.761, -2.277], [3.188, 5.522, -2.277], [-4.783, 2.761, -0.32], [-3.188, 5.522, -0.32], [-1.594, 2.761, -0.32], [0.0, 5.522, -0.32], [0.0, 0.0, -0.32], [1.594, 2.761, -0.32], [3.188, 5.522, -0.32], [-6.377, 3.682, 0.32], [3.188, 3.682, 0.32], [-3.188, 3.682, 0.32], [-1.594, 6.443, 0.32], [-1.594, 0.92, 0.32], [0.0, 3.682, 0.32], [1.594, 6.443, 0.32], [-6.377, 3.682, 2.277], [3.188, 3.682, 2.277], [-3.188, 3.682, 2.277], [-1.594, 6.443, 2.277], [-1.594, 0.92, 2.277], [0.0, 3.682, 2.277], [1.594, 6.443, 2.277], [-4.783, 2.761, 2.917], [-3.188, 5.522, 2.917], [-1.594, 2.761, 2.917], [0.0, 5.522, 2.917], [0.0, 0.0, 2.917], [1.594, 2.761, 2.917], [3.188, 5.522, 2.917], [-4.777, 2.762, 4.862], [-3.189, 5.526, 4.873], [-1.6, 2.768, 4.859], [0.0, 5.529, 4.863], [0.001, -0.003, 4.862], [1.601, 2.767, 4.864], [3.187, 5.523, 4.862], [-6.375, 3.68, 5.51], [3.183, 3.695, 5.509], [-3.192, 3.674, 5.51], [-1.584, 6.447, 5.505], [-1.595, 0.927, 5.51], [-0.001, 3.682, 5.51], [1.595, 6.445, 5.526], [-1.606, 0.947, 7.436], [0.01, 3.68, 7.436], [-6.379, 3.665, 7.438], [1.599, 6.447, 7.461], [-1.653, 6.405, 7.454], [3.256, 3.667, 7.462], [-3.194, 3.752, 7.462], [-3.19, 5.523, 8.089], [1.61, 2.751, 8.064], [6.354, 5.52, 8.077], [0.003, 5.52, 8.104], [-1.596, 2.785, 8.113], [3.195, 5.543, 8.131], [-4.783, 2.762, 8.133], [1.718, 2.726, 9.945], [6.267, 5.45, 9.961], [-0.082, 5.468, 9.993], [-1.632, 2.866, 10.017], [3.264, 5.536, 10.038], [-4.738, 2.816, 10.036], [-6.452, 3.645, 10.751], [0.087, 3.631, 10.763], [-1.569, 1.011, 10.827], [-1.466, 6.499, 10.85], [3.062, 3.79, 10.834], [1.578, 6.439, 10.866], [-3.199, 3.474, 10.975], [-3.214, 5.521, 11.519], [0.054, 1.871, 12.105], [-0.074, 7.419, 12.097], [1.622, 4.575, 12.144], [-3.063, 1.906, 12.489], [5.008, 5.38, 13.807], [-2.133, 3.882, 13.857], [1.904, 2.543, 13.893], [1.184, 6.643, 14.038], [-3.702, 5.76, 14.225], [-6.956, 3.049, 14.33], [0.26, 4.343, 14.328], [-4.527, 3.451, 14.59], [-1.325, 6.215, 14.473], [2.712, 4.863, 14.746], [-0.65, 2.088, 14.771], [-2.99, 1.642, 15.483], [1.817, 2.557, 16.287], [-2.169, 4.076, 16.283], [5.111, 5.198, 16.254], [0.901, 6.67, 16.375], [-1.382, 6.229, 17.471], [2.647, 4.893, 17.321], [-4.539, 3.449, 17.331], [-0.636, 2.083, 17.289], [-3.78, 5.777, 18.169], [0.222, 4.379, 18.15], [-6.959, 3.029, 18.149], [-2.967, 1.634, 18.085], [1.805, 2.557, 18.856], [-2.17, 3.929, 18.908], [4.999, 5.323, 18.896], [1.018, 6.691, 18.949], [-0.579, 2.089, 19.871], [-4.563, 3.498, 19.862], [2.628, 4.838, 19.874], [-1.403, 6.24, 19.91], [-3.774, 5.782, 20.945], [0.221, 4.403, 20.767], [-6.96, 3.015, 20.778], [-2.968, 1.632, 20.799], [1.792, 2.552, 21.611], [-2.168, 3.915, 21.567], [5.0, 5.342, 21.633], [1.021, 6.704, 21.532], [-0.592, 2.106, 22.508], [-4.532, 3.543, 22.421], [2.682, 4.808, 22.435], [-1.482, 6.211, 22.453], [-3.123, 1.605, 23.424], [-6.904, 2.945, 23.34], [0.288, 4.506, 23.342], [-3.802, 5.766, 23.612]]}, "structure_relaxed_in_r2scan": {"lattice_angstrom": [[6.377, 5.523, 0.0], [-7.971, 2.761, 0.0], [0.612, 2.203, 39.26]], "species": ["Ni", "Ni", "Ni", "Ga", "Ga", "Ga", "Ga", "Ni", "Ni", "Ni", "Ni", "Ni", "Sc", "Sc", "Ga", "Sc", "Sc", "N", "Ga", "N", "N", "N", "N", "Ga", "N", "Ga", "N", "Sc", "Ga", "Ga", "Ga", "N", "N", "N", "N", "Ga", "N", "N", "Ga", "N", "Ga", "Ga", "Ga", "Ga", "Ga", "Ga", "Ga", "Ga", "Ga", "N", "N", "N", "N", "N", "N", "N", "Ga", "Ga", "Ga", "Ga", "Ga", "Ga", "Ga", "N", "N", "N", "N", "N", "N", "N", "Ga", "Ga", "Ga", "Ga", "Ga", "Ga", "Ga", "N", "N", "N", "N", "N", "N", "N", "Ga", "Ga", "Ga", "Ga", "Ga", "Ga", "Ga", "N", "N", "N", "N", "N", "N", "N", "Ga", "Ga", "Ga", "Ga", "Ga", "Ga", "Ga", "N", "N", "N", "N", "N", "N", "N", "Ga", "Ga", "Ga", "Ga", "Ga", "Ga", "Ga", "N", "N", "N", "N", "N", "N", "N", "Ga", "Ga", "Ga", "Ga", "Ga", "Ga", "N", "N", "N", "N", "N", "N", "N", "Sc", "Sc", "Sc", "Sc", "Sc", "Ni", "Ni", "Ni", "Ni", "Ni", "Ni", "Ni", "Ga", "Ga", "Ga", "Ga", "Ni", "Sc", "Sc", "Sc", "Sc", "Ni", "Ni", "Ni", "Ni", "Ga", "Ga", "Ga", "Ga", "Ni", "Ni", "Ni", "Ni", "Sc", "Sc", "Sc", "Sc", "Ni", "Ni", "Ni", "Ni", "Ga", "Ga", "Ga", "Ga", "Ni", "Ni", "Ni", "Ni", "Sc", "Sc", "Sc", "Sc"], "cartesian_positions_angstrom": [[-2.877, 1.569, -15.229], [-7.122, 3.043, -15.048], [-3.674, 5.873, -15.091], [1.099, 6.556, -14.257], [-1.91, 3.993, -14.34], [1.866, 2.647, -14.053], [4.993, 5.364, -14.149], [0.302, 4.409, -13.481], [2.786, 4.855, -13.238], [-0.322, 1.886, -13.144], [-1.055, 6.665, -13.256], [-5.855, 3.168, -13.094], [-3.154, 2.074, -12.766], [-3.563, 5.448, -12.567], [0.09, 5.448, -11.23], [-0.086, -0.052, -10.974], [1.534, 2.796, -11.002], [-1.804, 6.177, -11.561], [-1.327, 2.604, -10.957], [-6.427, 3.695, -10.035], [1.523, 6.407, -10.207], [-3.128, 3.51, -11.068], [3.342, 3.544, -10.134], [3.185, 5.385, -10.889], [-0.12, 3.819, -10.066], [-4.989, 2.758, -10.904], [-1.698, 0.878, -10.043], [-2.741, 5.293, -9.973], [3.165, 3.678, -8.18], [-1.606, 0.897, -8.147], [-0.022, 3.754, -8.142], [3.174, 5.51, -7.504], [-4.848, 2.711, -7.472], [-3.19, 5.483, -7.539], [0.032, 5.551, -7.436], [1.58, 6.404, -8.245], [1.575, 2.804, -7.482], [-1.571, 2.745, -7.452], [-6.405, 3.733, -8.123], [0.0, 0.091, -7.386], [-3.218, 3.592, -7.667], [-1.421, 6.635, -8.211], [-4.826, 2.729, -5.476], [-3.175, 5.554, -5.525], [-1.552, 2.738, -5.473], [0.007, 5.527, -5.515], [-0.005, 0.017, -5.482], [1.603, 2.773, -5.534], [3.176, 5.521, -5.549], [-6.374, 3.696, -4.861], [3.198, 3.686, -4.887], [-3.188, 3.679, -4.915], [-1.589, 6.448, -4.867], [-1.614, 0.913, -4.86], [0.014, 3.684, -4.865], [1.599, 6.433, -4.857], [-6.377, 3.682, -2.917], [3.188, 3.682, -2.917], [-3.188, 3.682, -2.917], [-1.594, 6.443, -2.917], [-1.594, 0.92, -2.917], [0.0, 3.682, -2.917], [1.594, 6.443, -2.917], [-4.783, 2.761, -2.277], [-3.188, 5.522, -2.277], [-1.594, 2.761, -2.277], [0.0, 5.522, -2.277], [0.0, 0.0, -2.277], [1.594, 2.761, -2.277], [3.188, 5.522, -2.277], [-4.783, 2.761, -0.32], [-3.188, 5.522, -0.32], [-1.594, 2.761, -0.32], [0.0, 5.522, -0.32], [0.0, 0.0, -0.32], [1.594, 2.761, -0.32], [3.188, 5.522, -0.32], [-6.377, 3.682, 0.32], [3.188, 3.682, 0.32], [-3.188, 3.682, 0.32], [-1.594, 6.443, 0.32], [-1.594, 0.92, 0.32], [0.0, 3.682, 0.32], [1.594, 6.443, 0.32], [-6.377, 3.682, 2.277], [3.188, 3.682, 2.277], [-3.188, 3.682, 2.277], [-1.594, 6.443, 2.277], [-1.594, 0.92, 2.277], [0.0, 3.682, 2.277], [1.594, 6.443, 2.277], [-4.783, 2.761, 2.917], [-3.188, 5.522, 2.917], [-1.594, 2.761, 2.917], [0.0, 5.522, 2.917], [0.0, 0.0, 2.917], [1.594, 2.761, 2.917], [3.188, 5.522, 2.917], [-4.778, 2.759, 4.868], [-3.189, 5.523, 4.884], [-1.6, 2.766, 4.866], [0.001, 5.527, 4.87], [0.001, -0.004, 4.869], [1.6, 2.765, 4.872], [3.186, 5.523, 4.869], [-6.374, 3.678, 5.508], [3.182, 3.695, 5.5], [-3.192, 3.67, 5.502], [-1.583, 6.446, 5.496], [-1.595, 0.925, 5.506], [-0.001, 3.682, 5.506], [1.596, 6.444, 5.526], [-1.604, 0.942, 7.446], [0.006, 3.679, 7.447], [-6.374, 3.664, 7.45], [1.599, 6.448, 7.476], [-1.647, 6.405, 7.463], [3.252, 3.666, 7.473], [-3.194, 3.744, 7.474], [-3.187, 5.522, 8.065], [1.609, 2.751, 8.054], [6.359, 5.518, 8.07], [0.004, 5.519, 8.1], [-1.596, 2.78, 8.105], [3.195, 5.539, 8.124], [-4.781, 2.762, 8.135], [1.704, 2.722, 9.952], [6.272, 5.454, 9.973], [-0.082, 5.476, 10.009], [-1.634, 2.855, 10.032], [3.258, 5.53, 10.051], [-4.734, 2.814, 10.064], [-6.452, 3.649, 10.742], [0.083, 3.627, 10.743], [-1.569, 1.002, 10.808], [-1.472, 6.502, 10.845], [3.058, 3.776, 10.822], [1.575, 6.435, 10.859], [-3.188, 3.474, 10.981], [-3.218, 5.527, 11.554], [0.057, 1.877, 12.151], [-0.085, 7.436, 12.136], [1.605, 4.56, 12.156], [-3.059, 1.865, 12.545], [5.045, 5.306, 13.742], [-2.145, 3.848, 13.825], [1.998, 2.482, 13.778], [1.213, 6.58, 14.018], [-3.658, 5.721, 14.236], [-6.948, 3.019, 14.355], [0.273, 4.237, 14.326], [-4.512, 3.377, 14.642], [-1.271, 6.156, 14.469], [2.738, 4.834, 14.712], [-0.735, 2.019, 14.758], [-3.039, 1.568, 15.584], [1.769, 2.515, 16.192], [-2.149, 4.049, 16.267], [5.144, 5.11, 16.218], [0.869, 6.616, 16.4], [-1.382, 6.176, 17.539], [2.672, 4.837, 17.303], [-4.534, 3.412, 17.308], [-0.656, 2.016, 17.249], [-3.798, 5.723, 18.141], [0.207, 4.33, 18.17], [-6.974, 2.975, 18.156], [-3.01, 1.586, 18.103], [1.789, 2.506, 18.696], [-2.201, 3.88, 18.894], [4.962, 5.28, 18.856], [0.954, 6.635, 19.024], [-0.575, 2.039, 19.83], [-4.602, 3.488, 19.858], [2.606, 4.726, 19.871], [-1.49, 6.183, 19.976], [-3.835, 5.701, 21.102], [0.197, 4.359, 20.778], [-6.973, 2.964, 20.79], [-2.975, 1.576, 20.693], [1.723, 2.47, 21.65], [-2.198, 3.839, 21.556], [4.942, 5.282, 21.608], [0.987, 6.64, 21.522], [-0.661, 2.026, 22.459], [-4.595, 3.453, 22.422], [2.562, 4.682, 22.445], [-1.702, 6.119, 22.546], [-3.201, 1.474, 23.34], [-6.962, 2.859, 23.38], [0.181, 4.465, 23.386], [-3.963, 5.697, 23.744]]}}], "notes_on_the_results": {"notes": ["in its cell the two crystals have mixed, so the interface isn't abrupt: the barrier there is that of the mixed layer found, and not of the contact's own crystal and face, and the interface energy includes the heat of that reaction, as far as this thin cell and short search let it go", "the search could add or remove atoms at the chemical potentials given, as if from a reservoir, and the interface energy includes what that gained; had the two crystals been their only source, with pure elements left over, the same cells would give 1.81 J/m², or less if those elements reacted in turn"]}, "run_times": ["structure search with the learned potential PET-MAD (192 atoms): 585 s on 16 vCPUs (AMD EPYC).", "r²SCAN relaxation in our DFT code (192 atoms): 1,016 s on 16 vCPUs (Intel Xeon).", "r²SCAN single point in our DFT code (192 atoms): 1,397 s on 16 vCPUs (AMD EPYC)."]}